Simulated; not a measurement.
{"formula": "Ba4ZrAs4", "space_group": "P4_2/nmc", "property": "effective masses", "method": {"name": "r²SCAN+rVV10 without spin–orbit coupling or phonons, as the bare bands' conductivity masses, averaged over each edge's carriers at 300 K", "program": "The DFT code and BoltzTraP2 26.3.1", "known_error": "In our tests against HSE06 with spin–orbit coupling, r²SCAN's mean masses were 8% off for the electrons of 12 semiconductors and 13% off for the holes of nine, which were mostly too light."}, "notes": ["A carrier's mass is the harmonic mean over directions.", "The distance to the next band is the least at one k-point, among the states within 0.1 eV of the edge.", "Spin–orbit coupling splits a degenerate valence top, and can make the holes' density-of-states mass lighter.", "Coordinates of k are in the reciprocal axes of the conventional cell.", "The remaining notes are on the crystal's structure and ground state.", "The gap in r²SCAN+rVV10 is typically 20 to 30% too narrow, by our tests."], "structure": {"origin_choice": 2, "cell": {"a": 9.421, "c": 7.131}, "sites": [["Ba", "8g", 0.25, 0.0254, 0.5838], ["Zr", "2a", 0.75, 0.25, 0.75], ["As", "8g", 0.25, 0.5224, 0.044]], "relaxed_in": "r²SCAN+rVV10", "starting_structure": "a calculated one from the Alexandria database"}, "values": {"electron_mass_mₑ": 0.76, "electron_masses_by_direction_mₑ": {"in the ab plane": 0.69, "along c": 0.96}, "electron_density_of_states_mass_mₑ": 0.99, "effective_density_of_conduction_states_at_300_K_per_cm3": 2.5e+19, "conduction_bottom_at": "near k = (0, 0, 0.09)", "distance_to_the_next_conduction_band_eV": 0.06, "hole_mass_mₑ": 0.83, "hole_masses_by_direction_mₑ": {"in the ab plane": 0.74, "along c": 1.1}, "hole_density_of_states_mass_mₑ": 1.4, "effective_density_of_valence_states_at_300_K_per_cm3": 4.4e+19, "valence_top_at": "Γ", "distance_to_the_next_valence_band_eV": 0.0}, "ground_state": {"method": "r²SCAN+rVV10", "program": "dft", "energy_above_hull_meV_per_atom": 3, "magnetic_order": "none"}, "notes_on_the_results": {"notes": ["Two bands meet at the valence top."]}, "run_times": {"this_property": ["r²SCAN+rVV10 single point with band energies, 6 runs (18 atoms, 16 k-points): from 10 s (bands at 18 k-points) to 88 s (bands at 81 k-points) on 16 vCPUs, summing to 4.5 min.", "r²SCAN+rVV10 single point with band energies (18 atoms, 16 k-points, bands at 1 k-point): 12 s on 4 vCPUs (AMD EPYC).", "BoltzTraP2, band interpolation and Boltzmann transport (18 atoms, 9 bands, 402 irreducible k-points): 6 s on 4 vCPUs (AMD EPYC).", "Together these used 73 vCPU-minutes."]}}